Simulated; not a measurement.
{"formula": "SrAg2Sn2", "space_group": "I4/mmm", "property": "orbital make-up of the electronic states", "method": {"name": "r²SCAN, with Löwdin's projections of the states", "program": "our DFT code", "known_error": "In our tests on 61 crystals, our DFT code and VASP agreed within 0.05 eV on a centre and 1 point on a share nine times in ten, but another choice of orbitals often changes a share by 10 to 60% of itself, and typically moves a centre by 0.1 eV, or by 0.3 for an early metal's d and 0.7 for a metal's p."}, "notes": ["Our DFT code projects the states on free atoms' orbitals, made orthogonal by Löwdin's method, and our own script averages over energy, so counts and shares are approximate.", "A shell's centre is the mean energy of the middle 80% of its filled states, over all its element's atoms, and its marks are the means around their 10% and 90% points. Its count includes its share of the bonds, so a formally empty shell has one too.", "Energies are from the Fermi level, and states are counted down to −12 eV, or −17 for Sn 5s and Sn 5p. A shell may have gaps between its marks, so its centre is a mean and needn't be a level. Weight in a distant band can pull a mark far out, and the centre too.", "Densities of states are of both spins, and are converged to about 5%, except beside narrow peaks and in dips. Those at the Fermi level are averaged over about 0.1 eV, so beside a steep edge they take in its tail.", "The rest of the states lies in shells that aren't named, such as most elements' outer s, or in no orbital, as between the atoms. Most metals' empty p shells aren't projected on, so their neighbours' counts and shares take in part of that weight.", "The empty d shell of Sr is projected on for the shares, and not for the counts.", "The d shell of Sr is wide enough to take in part of the neighbours' states, so its weight at the Fermi level can be too high.", "These states are calculated without spin–orbit coupling, which would split Sn 5p."], "structure": {"cell": {"a": 4.698, "c": 11.632}, "sites": [["Sr", "2a", 0, 0, 0], ["Ag", "4d", 0, 0.5, 0.25], ["Sn", "4e", 0, 0, 0.3787]], "relaxed_in": "r²SCAN", "starting_structure": "a measured one from the Crystallography Open Database"}, "values": {"filled_shells": {"Ag 4d": {"electrons_per_atom": 9.8, "centre_eV": -5.0, "lower_mark_eV": -5.6, "upper_mark_eV": -4.2}, "Sn 5s": {"electrons_per_atom": 1.6, "centre_eV": -7.46, "lower_mark_eV": -9.1, "upper_mark_eV": -2.4}, "Sn 5p": {"electrons_per_atom": 3.4, "centre_eV": -2.41, "lower_mark_eV": -5.7, "upper_mark_eV": -0.5}}, "states_at_the_fermi_level_per_eV_per_atom": 0.32, "mean_states_per_eV_per_atom_in_ranges_from_the_fermi_level": {"−1.5 to 0 eV": 0.49, "−0.3 to 0 eV": 0.36, "0 to 0.3 eV": 0.31, "0 to 1.5 eV": 0.23}, "shares_at_the_fermi_level_percent": {"Sn 5p": 59, "Sr 4d": 18, "Ag 4d": 8, "Sn 5s": 5, "the rest": 10}, "states_at_the_fermi_level_per_eV_per_atom_of_its_element": {"Sr 4d": 0.28, "Ag 4d": 0.066, "Sn 5s": 0.043, "Sn 5p": 0.46}}, "ground_state": {"method": "r²SCAN", "program": "our DFT code", "energy_above_hull_meV_per_atom": 0, "magnetic_order": "none"}, "notes_on_the_results": {"notes": ["Within 1.5 eV of the Fermi level the density of states, per eV and atom and averaged over about 0.1 eV, is highest (0.62) at −0.95 eV. It stays above half of that from −2.68 to +0.13 eV. Within 1.5 eV of the Fermi level it is lowest (0.16) at +1.35 eV."]}, "run_times": {"this_property": ["Our DFT code, r²SCAN single point with density of states, 2 runs (5 atoms, 8×8×8 k-mesh, 15×15×15 k-mesh for the density of states): 17 s each on 4 vCPUs (AMD EPYC).", "Of these, the runs added for the analysis of the shells used 68 vCPU-seconds.", "Of these, the runs added for the analysis of the Fermi level used 68 vCPU-seconds."]}}